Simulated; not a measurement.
{"material": "amorphous SiO₂/largely crystalline HfO₂ with an oxide layer of 75% Y and 25% Ga", "family": "dipole layers between amorphous silica and largely crystalline hafnia", "design": {"dopant": "Ga", "codopant": "Y", "share": 75}, "added_cations_1e14_per_cm2": {"Ga": 1.81, "Y": 5.44}, "method": "Learned potentials made this structure. NEP89 quenched the two films, and PET-MAD relaxed them, and then, with every mass set to 25 u, melted the middle of the stack at 5000 K, held it at 3200 K for 4.5 ps, cooled it to 1400 K in 9 ps and then to 100 K, and relaxed it. r²SCAN at 500 eV (PAW, Γ point, dipole correction) then relaxed it for up to 12 steps, towards 0.12 eV/Å. Atoms tagged 0 stayed where the potentials put them, and those tagged 2 moved as one body. The undoped stacks' and crystalline oxides' values were calculated beforehand in the DFT code, with the same PAW files. A threshold shift is the vacuum step of a blank, which is the same stack with a layer of HfO₂, less this stack's.", "check_against_measurements": "This method missed its check: for six elements, differences between mean shifts were 0.32 V off, where 0.25 was allowed and predicting no change gives 0.44. That supports a large change's direction, and not its size. The other quantities are unchecked. No measured shift was compared for Ga. Measured with Y alone, in other stacks: −0.14 V for 0.1 nm of its oxide, and −0.22 V for 0.7 nm (Zheng et al., IEEE Transactions on Electron Devices, 2022).", "limits": "There is no silicon channel, gate metal or fixed charge, and the layer was put at the interface by hand. The potentials have no explicit long-range electrostatics. PET-MAD's energies favour large dipoles more than r²SCAN's do, so it probably exaggerates differences between layers. The slab's free faces can set its gap. The melt's height is fixed by an assumed volume for each oxide, which the added thickness mostly repeats.", "note": "This is one small glass. Its step scatters from glass to glass by 0.6 to 1.2 V, depending on the layer, so only the mean of many is a prediction. A state's shares are as the DFT code divides it among the atoms, and another division would give other shares.", "zero_of_the_shifts": "The blank only adds HfO₂ to HfO₂, which should shift nothing, yet its vacuum step lies 0.26 ± 0.05 V from that of the stack with no layer, for an unknown cause. So the zero of these shifts is unsure by about that much, and those from the blank were mostly more negative than the measured ones. This layer's mean shift is negative from the blank and positive from the stack with no layer, so the calculation doesn't show which way it moves a threshold.", "threshold_shift_of_all_cells_V": {"mean": -0.229, "standard_error": 0.067, "cells": 128, "mean_from_the_stack_with_no_layer": 0.036}, "r2SCAN": {"vacuum_step_hafnia_less_silica_eV": -1.089, "slab_gap_eV": 3.968, "highest_filled_state_shares": {"Si": 0.0, "O": 0.94, "Hf": 0.01, "Y": 0.04, "Ga": 0.01}, "lowest_empty_state_shares": {"Si": 0.0, "O": 0.45, "Hf": 0.54, "Y": 0.01, "Ga": 0.0}, "threshold_shift_V": -0.451, "largest_force_left_eV_per_angstrom": 0.087, "dopants": {"Ga": {"effective_coordination_number": 3.93, "oxygen_bond_angstrom": 1.854, "share_of_its_oxygens_on_Si": 0.38, "share_of_its_oxygens_on_Hf": 0.25}, "Y": {"effective_coordination_number": 5.17, "oxygen_bond_angstrom": 2.26, "share_of_its_oxygens_on_Si": 0.35, "share_of_its_oxygens_on_Hf": 0.58}}, "Si_O_Si_bridges": 43, "oxygens_on_one_Si": 10, "O_O_bonds": 0}, "structure_from_the_learned_potentials": {"cell_angstrom": [10.5, 10.5, 30.0], "elements": "Si O Si O O O O Si Si Si O Si Si O O O O O Si O O O Si Si O O Si O O Si Si O Si O O O O O Si O O Si O O O O O Si Si O O O O Si Si O O O O O O Si Si O O O O Si O Si O O O Hf Hf O Hf Hf O Hf Hf O O O O O O O O O Hf Hf Hf O O O O O O O Hf Hf Hf Hf O O O O Hf O O O Hf O O Hf O O O O O Hf O O O O O Hf O O O O Hf O Hf Hf Hf Hf O O O O O Hf Y O O O Ga Y O O Ga Y O Y Y O O O O Y O O", "tags": "11111001000011011001110101010110000100111000010100101100000111001011101122211121121121111122211112121112121211111212221211212212111211111211122111111111111111111111", "positions_angstrom": [[6.434, 6.625, 10.146], [2.236, 5.877, 14.699], [2.17, 3.739, 11.016], [3.644, 10.472, 12.323], [6.979, 0.526, 9.671], [4.228, 0.771, 6.39], [3.615, 0.023, 8.745], [0.585, 7.163, 10.306], [8.544, 1.323, 6.506], [1.654, 8.799, 7.01], [7.317, 7.693, 6.487], [6.32, 3.353, 6.542], [10.108, 4.958, 12.256], [7.092, 2.929, 10.518], [10.498, 6.438, 8.931], [6.497, 5.338, 11.1], [0.027, 6.427, 11.676], [3.289, 8.769, 6.841], [4.272, 9.977, 7.36], [7.075, 7.853, 11.022], [1.556, 0.5, 10.431], [9.776, 4.863, 13.815], [1.027, 1.058, 6.221], [6.235, 1.968, 9.569], [3.034, 5.487, 8.407], [3.332, 4.882, 10.955], [7.544, 6.204, 7.13], [0.151, 8.649, 10.736], [8.376, 9.32, 8.37], [4.081, 1.5, 11.812], [7.39, 4.088, 11.572], [3.107, 3.1, 7.516], [0.102, 6.146, 7.352], [7.594, 2.522, 5.957], [7.888, 10.376, 6.09], [8.967, 4.389, 11.302], [9.104, 5.886, 6.823], [1.35, 9.315, 8.552], [4.31, 9.547, 13.501], [9.488, 0.355, 10.521], [1.024, 4.092, 12.151], [2.081, 4.222, 8.051], [1.308, 1.248, 7.827], [0.946, 4.78, 7.044], [2.177, 1.953, 5.443], [0.48, 10.34, 12.728], [8.712, 1.345, 8.15], [7.076, 8.27, 12.631], [7.343, 9.203, 7.09], [6.665, 4.953, 6.55], [4.889, 2.085, 13.062], [1.139, 9.95, 5.963], [7.128, 6.932, 13.542], [3.406, 6.105, 9.87], [8.544, 0.18, 9.274], [5.803, 9.532, 7.482], [6.145, 2.661, 8.02], [0.892, 7.412, 6.702], [7.179, 6.339, 8.709], [2.598, 2.475, 15.225], [1.511, 3.692, 9.516], [0.333, 10.218, 11.174], [2.012, 0.276, 8.938], [4.918, 3.121, 5.705], [2.205, 7.121, 10.268], [10.025, 1.533, 5.861], [2.736, 2.39, 11.636], [2.734, 7.323, 15.173], [4.833, 1.718, 10.376], [3.613, 2.255, 6.216], [4.832, 6.858, 9.86], [5.735, 9.141, 12.895], [2.085, 9.622, 22.708], [9.091, 7.951, 23.838], [0.352, 5.514, 22.23], [0.313, 6.233, 20.322], [9.088, 2.623, 21.615], [7.374, 3.8, 15.086], [9.101, 4.525, 22.735], [3.994, 5.577, 18.164], [5.586, 7.885, 20.099], [7.342, 6.706, 23.966], [1.422, 7.202, 18.22], [7.365, 1.031, 21.409], [5.589, 1.559, 23.412], [2.195, 4.628, 18.657], [7.382, 6.291, 20.252], [9.162, 4.349, 18.772], [8.76, 2.439, 15.477], [7.446, 1.037, 17.504], [3.832, 0.223, 23.245], [7.333, 0.223, 23.257], [5.589, 7.959, 23.832], [2.056, 9.777, 18.892], [3.858, 3.61, 21.204], [7.371, 3.587, 17.329], [0.316, 1.079, 21.43], [3.844, 9.145, 24.548], [6.918, 8.8, 15.912], [9.092, 1.555, 23.428], [0.376, 0.352, 19.517], [9.206, 2.577, 17.581], [3.797, 0.318, 19.503], [3.852, 5.518, 22.228], [2.152, 1.75, 19.676], [2.091, 1.559, 23.41], [5.65, 4.526, 18.847], [2.08, 7.052, 22.031], [7.421, 5.453, 18.288], [3.9, 1.063, 21.421], [9.043, 1.732, 19.599], [5.559, 9.718, 18.831], [2.105, 2.644, 21.616], [5.602, 4.532, 22.725], [9.129, 6.925, 18.286], [0.331, 0.221, 23.255], [5.582, 7.051, 22.026], [3.841, 6.704, 23.969], [3.799, 6.338, 20.13], [0.337, 9.141, 24.557], [4.048, 1.158, 17.626], [7.412, 0.285, 19.409], [7.331, 9.144, 24.557], [3.82, 8.895, 20.425], [2.101, 4.529, 22.727], [0.342, 6.7, 23.975], [7.354, 3.601, 21.211], [7.357, 5.515, 22.228], [0.351, 3.594, 21.182], [5.681, 1.76, 19.618], [0.344, 3.928, 16.83], [5.591, 9.624, 22.696], [5.59, 2.664, 17.731], [7.353, 8.907, 20.408], [0.384, 5.427, 18.428], [9.08, 7.861, 20.115], [5.61, 2.626, 21.613], [2.088, 7.954, 23.837], [9.732, 9.992, 15.5], [5.851, 2.504, 15.568], [0.332, 8.889, 20.549], [9.094, 7.048, 22.03], [9.085, 9.618, 22.711], [2.022, 7.9, 20.064], [7.883, 0.234, 15.174], [8.262, 9.248, 13.194], [4.503, 10.422, 14.909], [7.245, 5.645, 16.131], [7.705, 7.215, 15.256], [2.217, 2.594, 17.498], [9.5, 7.311, 15.481], [7.167, 3.767, 13.137], [4.256, 1.852, 14.756], [1.153, 4.089, 14.679], [1.506, 8.334, 15.473], [5.042, 8.962, 16.795], [10.378, 8.549, 17.0], [3.591, 8.162, 14.004], [9.217, 9.676, 18.833], [0.313, 1.317, 17.712], [4.065, 3.86, 17.105], [10.339, 8.64, 13.835], [5.684, 7.06, 18.249], [3.733, 7.118, 16.506]]}, "structure_after_r2SCAN": {"cell_angstrom": [10.5, 10.5, 30.0], "elements": "Si O Si O O O O Si Si Si O Si Si O O O O O Si O O O Si Si O O Si O O Si Si O Si O O O O O Si O O Si O O O O O Si Si O O O O Si Si O O O O O O Si Si O O O O Si O Si O O O Hf Hf O Hf Hf O Hf Hf O O O O O O O O O Hf Hf Hf O O O O O O O Hf Hf Hf Hf O O O O Hf O O O Hf O O Hf O O O O O Hf O O O O O Hf O O O O Hf O Hf Hf Hf Hf O O O O O Hf Y O O O Ga Y O O Ga Y O Y Y O O O O Y O O", "tags": "11111001000011011001110101010110000100111000010100101100000111001011101122211121121121111122211112121112121211111212221211212212111211111211122111111111111111111111", "positions_angstrom": [[6.44, 6.63, 10.116], [2.602, 5.701, 14.344], [2.244, 3.718, 10.968], [3.81, 10.432, 12.128], [6.988, 0.526, 9.694], [4.228, 0.771, 6.39], [3.615, 0.023, 8.745], [0.62, 7.2, 10.296], [8.544, 1.323, 6.506], [1.654, 8.799, 7.01], [7.317, 7.693, 6.487], [6.32, 3.353, 6.542], [10.144, 4.958, 12.177], [7.194, 2.945, 10.408], [10.498, 6.438, 8.931], [6.452, 5.323, 11.044], [0.108, 6.456, 11.698], [3.289, 8.769, 6.841], [4.272, 9.977, 7.36], [7.222, 7.835, 10.866], [1.585, 0.597, 10.412], [9.828, 4.695, 13.734], [1.027, 1.058, 6.221], [6.272, 1.981, 9.53], [3.034, 5.487, 8.407], [3.362, 4.894, 10.924], [7.544, 6.204, 7.13], [0.309, 8.7, 10.867], [8.376, 9.32, 8.37], [4.197, 1.492, 11.704], [7.438, 4.121, 11.45], [3.107, 3.1, 7.516], [0.102, 6.146, 7.352], [7.594, 2.522, 5.957], [7.888, 10.376, 6.09], [8.996, 4.534, 11.165], [9.104, 5.886, 6.823], [1.35, 9.315, 8.552], [4.59, 9.498, 13.24], [9.516, 0.355, 10.488], [1.034, 4.071, 12.029], [2.081, 4.222, 8.051], [1.308, 1.248, 7.827], [0.946, 4.78, 7.044], [2.177, 1.953, 5.443], [0.533, 10.569, 12.712], [8.712, 1.345, 8.15], [7.34, 8.292, 12.45], [7.343, 9.203, 7.09], [6.665, 4.953, 6.55], [5.189, 2.008, 12.828], [1.139, 9.95, 5.963], [7.334, 6.944, 13.342], [3.433, 6.122, 9.85], [8.544, 0.18, 9.274], [5.803, 9.532, 7.482], [6.145, 2.661, 8.02], [0.892, 7.412, 6.702], [7.179, 6.339, 8.709], [3.105, 2.408, 14.94], [1.548, 3.643, 9.499], [0.375, 10.333, 11.179], [2.012, 0.276, 8.938], [4.918, 3.121, 5.705], [2.232, 7.139, 10.24], [10.025, 1.533, 5.861], [2.846, 2.432, 11.704], [3.173, 7.146, 14.781], [4.817, 1.804, 10.228], [3.613, 2.255, 6.216], [4.842, 6.901, 9.841], [6.068, 9.275, 12.661], [2.724, 9.509, 22.318], [9.73, 7.837, 23.448], [0.991, 5.401, 21.84], [0.952, 6.12, 19.939], [9.732, 2.513, 21.23], [8.1, 3.809, 14.776], [9.739, 4.411, 22.345], [4.636, 5.46, 17.756], [6.189, 7.78, 19.709], [7.98, 6.592, 23.576], [2.003, 7.115, 17.835], [7.997, 0.918, 21.026], [6.228, 1.445, 23.022], [2.827, 4.535, 18.256], [8.0, 6.194, 19.868], [9.78, 4.239, 18.422], [9.41, 2.337, 15.135], [8.098, 0.976, 17.183], [4.471, 0.11, 22.855], [7.972, 0.109, 22.866], [6.227, 7.846, 23.441], [2.709, 9.666, 18.514], [4.495, 3.505, 20.819], [8.013, 3.507, 16.927], [0.96, 0.971, 21.049], [4.482, 9.032, 24.158], [7.354, 8.811, 15.617], [9.73, 1.441, 23.038], [1.019, 0.239, 19.14], [9.824, 2.446, 17.24], [4.432, 0.221, 19.142], [4.49, 5.404, 21.838], [2.788, 1.641, 19.312], [2.729, 1.445, 23.02], [6.283, 4.416, 18.468], [2.719, 6.938, 21.641], [8.05, 5.341, 17.932], [4.54, 0.966, 21.045], [9.685, 1.618, 19.244], [6.171, 9.622, 18.467], [2.744, 2.534, 21.242], [6.241, 4.418, 22.335], [9.732, 6.816, 17.912], [0.969, 0.107, 22.865], [6.221, 6.938, 21.636], [4.48, 6.59, 23.579], [4.425, 6.228, 19.74], [0.976, 9.027, 24.166], [4.67, 1.06, 17.258], [8.031, 0.167, 19.05], [7.97, 9.03, 24.166], [4.442, 8.796, 20.071], [2.74, 4.415, 22.336], [0.981, 6.586, 23.585], [7.993, 3.492, 20.826], [7.995, 5.402, 21.838], [0.993, 3.489, 20.795], [6.313, 1.656, 19.248], [0.93, 3.82, 16.49], [6.229, 9.51, 22.306], [6.244, 2.544, 17.35], [7.97, 8.793, 20.028], [1.005, 5.325, 18.056], [9.699, 7.761, 19.742], [6.248, 2.519, 21.232], [2.726, 7.841, 23.446], [10.185, 9.892, 15.257], [6.513, 2.222, 15.256], [0.964, 8.779, 20.169], [9.733, 6.934, 21.64], [9.724, 9.505, 22.32], [2.648, 7.79, 19.67], [8.384, 0.226, 14.861], [8.609, 9.175, 12.942], [4.753, 10.3, 14.678], [7.779, 5.614, 15.846], [8.104, 7.216, 14.977], [2.835, 2.514, 17.16], [9.908, 7.265, 15.069], [7.316, 3.734, 12.991], [4.802, 1.764, 14.58], [1.569, 3.844, 14.354], [1.956, 8.177, 15.08], [5.462, 8.888, 16.451], [10.889, 8.429, 16.635], [3.978, 8.017, 13.588], [9.838, 9.57, 18.48], [0.952, 1.218, 17.357], [4.728, 3.747, 16.697], [10.756, 8.579, 13.526], [6.216, 6.977, 17.854], [4.232, 6.974, 16.067]]}, "run_times": ["melt and quench of 2 cells with the learned potential PET-MAD, 64 runs (164 atoms): 2,831 to 5,038 s each on 4 vCPUs (AMD EPYC, Intel Xeon).", "r²SCAN relaxation, 128 runs (164 atoms): 103 to 878 s each on 16 vCPUs (AMD EPYC, Intel Xeon).", "HSE06 single point, 4 runs (164 atoms): 434 to 702 s each on 16 vCPUs (AMD EPYC, Intel Xeon)."]}